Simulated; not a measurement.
{"reaction": "[VO(OH)(H₂O)₄]²⁺ + e⁻ ⇌ [VO(OH)(H₂O)₄]⁺", "what": "Reduction of V(V) with only water's ligands, at a net charge of +2, to V(IV), with no proton", "about": "An equilibrium in water at 25 °C and infinite dilution, of the sort that decides what wet etches, cleans and polishes dissolve and keep in solution. A complex here has one central atom, and is given in its lowest form found, with whatever number of bound waters that has. Ions and ligands are crossed to fill series, so many of these species would really precipitate, polymerise or react further, or form too slowly to be seen, and none of that is considered.", "series": ["Reduction of M(V) with only water's ligands, at a net charge of +2, to M(IV), with no proton", "Reduction of V(V) with only water's ligands, at a net charge of q, to V(IV), with no proton"], "method": {"solvent": "There are two models of the water, both inside a continuum. The fuller one gives each solute 12 explicit outer waters, beyond any that are bound to its centre. The other has no outer waters. The continuum has no hydrogen bonds, and hydrates small or highly charged ions too weakly, so without outer waters a reaction that neutralises charge is often too favourable by many powers of ten.", "structures": "The learned potential OrbMol-v2, with a cheap continuum and corrections from DFT, searched the number of bound waters, the donors, the protons' places, the shape and the conformation. The lowest forms were then relaxed in B3LYP-D4 by PySCF, in C-PCM water with SMD's radii, with def2-SVP on H to F, def2-TZVP on heavier atoms (less the main groups' f functions), and diffuse functions on N, chalcogens and halogens. They were ranked by their free energy in ωB97M-V, the main method, less 8 kJ/mol for each bound water, which is our estimate of its gain from outer waters. The lowest was given outer waters, as were any close second and any likely form with one or two more bound waters, which may last only among outer ones. The lowest of those was then taken, by that method and the potential's vibrations, or by DFT's own where those were in doubt. It's used in every method. The model with no outer waters uses the form from which that cluster was begun, which needn't be its own lowest. Except under its clusters, a species is described below as it is with no outer waters.", "outer_waters": "The learned potential searched about 250 arrangements of the outer waters on that form, and B3LYP-D4 relaxed the whole of the likeliest cluster in which the solute keeps its protons and ligands. Its vibrations are from one-sided differences of DFT's forces, less the potential's estimate of their anharmonic error. A solute X has the chemical potential of X(H₂O)₁₂, less that of (H₂O)₁₂ at a twelfth of the liquid's concentration. One minimum so stands for the liquid's many arrangements. Bound waters may come off as it relaxes, which leaves more than 12 outer ones, and those further ones are subtracted at water's own chemical potential. The solute's conformation isn't searched again among the waters, so it may keep an inner hydrogen bond that they would really open. A free ligand, or an ion with only water's ligands, usually has the mean of two or three independent searches. Any CCSD(T) value with outer waters is ωB97M-V's, plus what CCSD(T) changes in the reaction without them, in which each proton is for this counted as H₃O⁺ less H₂O. There is none if a species has another form among the waters.", "free_energies": "All methods share the terms for nuclear motion: a rigid rotor with B3LYP-D4's unscaled harmonic vibrations, from differences of its forces, with Grimme's free-rotor entropy for modes under about 100 cm⁻¹. Small imaginary wavenumbers, which waters' nearly free turns often give, count as real. The terms include the spin's multiplicity and the symmetry number, which for a complex and its clusters is that of its donors on the nearest ideal polyhedron, halved if it's chiral and its ligand isn't. A linear complex has the whole molecule's, if that is larger. Other forms, conformers and orbital degeneracy aren't counted. Solutes are at 1 mol/L, and water is the pure liquid.", "stand_ins": "So it searched again, with a closed-shell element standing in for the centre, for the outer waters of [VO(OH)(H₂O)₄]²⁺. DFT relaxed both results with the real element, and the second was taken if it was clearly lower or a new form.", "energies": "Final energies are single points by PySCF, in the def2-TZVPD basis with density fitting, in SMD's continuum of water at 25 °C, with SMD18's radii for Br and I and at least 2 Å for each metal. Elements past Kr have def2's scalar-relativistic core potentials, and there is no other relativity, no spin–orbit coupling and no counterpoise correction. The second continuum is C-PCM, with 1.2 times the van der Waals radii (1.32 Å for H, and at least 2.4 Å for metals) and no surface tensions. The values in a vacuum are on the same structures. There most ions with two or more negative charges don't bind their last electrons, which only the basis holds in. Open shells are unrestricted. Several fillings of the centre's open shell were tried where its levels lie close.", "water": "With outer waters, a water molecule's chemical potential is the step from (H₂O)₁₂ to (H₂O)₁₃, by the means of about 16 searches of each. Without them, it's that of one molecule in the continuum, at 55.34 mol/L.", "protons": "With outer waters, the proton's chemical potential is calculated, as the step from (H₂O)₁₂ to H⁺(H₂O)₁₂. Without them it isn't calculated: its hydration free energy is −1112.5 kJ/mol, which Tissandier and colleagues derived from measurements (as given by Kelly, Cramer and Truhlar, J. Phys. Chem. B 111, 408).", "electrons": "The electron is at the standard hydrogen electrode, with H₂ gas at 1 bar calculated in the same method.", "properties": "Charges, spins and Wiberg's bond orders are of ωB97M-V's orbitals in SMD, in intrinsic atomic orbitals that are built on the free atoms' Hartree–Fock orbitals. The frontier levels are that calculation's too, where the lowest empty one is often a diffuse state, and the dipole is about the centre of mass.", "tests": "Of 464 species that were searched again with twice the starts, 13 came out over 14 kJ/mol lower with outer waters, which is 2.5 powers of ten in a constant, and 13 as much higher. The largest fall was 25 kJ/mol. Of 925 searches of outer waters on ions that had several, 1 ended over 25 kJ/mol above their middle one, or the lower of two. Such a stray is left out, but wouldn't be noticed in a complex with a ligand, which nearly always has only one. In 189 reactions with no outer waters, ωB97M-V/def2-QZVPPD was 2.9 kJ/mol from the main method on average (4.2% of their free energies' mean size). In 189 reactions with no outer waters, ωB97M-V by Psi4 was 0.9 kJ/mol from the main method on average (1.3% of their free energies' mean size).", "runs": "The runs below include those on rival forms, whose warnings needn't apply to the forms that are used."}, "results": [{"model": "with 12 outer waters", "equation": "[VO(OH)(H₂O)₄]²⁺ + e⁻ ⇌ [VO(OH)(H₂O)₄]⁺", "known_error": "Against 76 potentials that were measured, or follow from measured constants, ωB97M-V's values with 12 outer waters were 0.20 V off on average (34% of their mean size), with a mean error of +0.12. The other methods' average misses were: PBE0-D3(BJ) 0.19, r²SCAN-D4 0.31, CCSD(T) 0.08 (on 12). Between like-charged cases that differ only in the ion or the ligand, the 104 changes were off by 35% of their measured mean size, and 96% of the 83 of 0.2 V or more had the right sign. Within one oxidation state, the 46 changes were off by 14% of their measured mean size, and 100% of the 35 of 0.2 V or more had the right sign. The check of ωB97M-V, whose marks were 0.3 V, 50% and 85%, was passed. For the 13 with this case's charges, the mean error was +0.08, with a standard deviation of 0.17. For the 47 with only water's ligands, the mean error was +0.14, with a standard deviation of 0.27. Too few have this ion to give an error for those.", "scatter": "Independent searches of one solute's outer waters scatter by about 6 kJ/mol, which here is a standard deviation of about 0.05 in the value.", "standard potential against the hydrogen electrode, in V": {"ωB97M-V": 1.33, "PBE0-D3(BJ)": 1.23, "r²SCAN-D4": 0.63}, "agreement": "The 3 methods agree in sign, and span 0.70, or 53% of ωB97M-V's value. They share the structures and the model of the water, whose errors aren't in that spread."}, {"model": "with no outer waters", "equation": "[VO(OH)(H₂O)₄]²⁺ + e⁻ ⇌ [VO(OH)(H₂O)₄]⁺", "known_error": "Against 76 potentials that were measured, or follow from measured constants, ωB97M-V's values with no outer waters were 0.47 V off on average (83% of their mean size), with a mean error of +0.43. The other methods' average misses were: PBE0-D3(BJ) 0.36, r²SCAN-D4 0.27, LC-ωPBE-D3(BJ) 0.44, CCSD(T) 0.29 (on 12). Between like-charged cases that differ only in the ion or the ligand, the 104 changes were off by 29% of their measured mean size, and 99% of the 83 of 0.2 V or more had the right sign. Within one oxidation state, the 46 changes were off by 18% of their measured mean size, and 100% of the 35 of 0.2 V or more had the right sign. The check of ωB97M-V, whose marks were 0.3 V, 50% and 85%, was missed. For the 13 with this case's charges, the mean error was +0.54, with a standard deviation of 0.17. For the 47 with only water's ligands, the mean error was +0.43, with a standard deviation of 0.37. Too few have this ion to give an error for those.", "standard potential against the hydrogen electrode, in V": {"ωB97M-V": 1.91, "PBE0-D3(BJ)": 1.63, "r²SCAN-D4": 1.12, "LC-ωPBE-D3(BJ)": 1.74}, "agreement": "The 4 methods agree in sign, and span 0.79, or 41% of ωB97M-V's value. They share the structures and the model of the water, whose errors aren't in that spread.", "in_another_continuum": {"ωB97M-V in C-PCM": 2.21}}], "free_energy's_parts_kJ_per_mol, with H₂ as the reductant": {"ωB97M-V energy in a vacuum": 326.8, "ωB97M-V SMD solvation": 628.8, "the protons' cited hydration": -1112.5, "B3LYP-D4 nuclear motion, with spin and symmetry": -27.0, "total with no outer waters": -184.0, "ωB97M-V change to the model with outer waters": 56.0, "total with 12 outer waters": -127.9}, "species": [{"species": "[VO(OH)(H₂O)₄]²⁺", "spin": "singlet", "coordination_number": 6, "shape": "octahedral", "opposite_each_other": ["H₂O and H₂O", "H₂O and O", "H₂O and OH"], "bonds_to_the_centre": [{"donor": "O", "B3LYP-D4_lengths_Å": [1.555], "ωB97M-V_bond_orders": [2.24]}, {"donor": "OH", "B3LYP-D4_lengths_Å": [1.74], "ωB97M-V_bond_orders": [1.22]}, {"donor": "H₂O", "B3LYP-D4_lengths_Å": [2.017, 2.023, 2.043, 2.244], "ωB97M-V_bond_orders": [0.4, 0.4, 0.36, 0.18]}], "ωB97M-V_charges_e": {"V": 1.52, "H₂O, on average": 0.23, "OH": -0.14, "O": -0.28}, "most_positive_proton": {"on": "O", "ωB97M-V_charge_e": 0.46, "B3LYP-D4_bond_length_Å": 0.973}, "ωB97M-V_levels_eV": {"highest filled": -12.724, "lowest empty": -2.077}, "ωB97M-V_dipole_D": 13.59, "ωB97M-V_SMD_solvation_energy_kJ_per_mol": -1033.7, "B3LYP-D4_zero_point_energy_kJ_per_mol": 310.4, "symmetry_number": 1, "searched": {"relaxations by the learned potential": 264, "constitutions ranked by DFT": 8, "forms that DFT began to relax": 6}, "B3LYP-D4_harmonic_wavenumbers_cm⁻¹": "22 99 140 152 178 188 221 233 236 246 255 269 280 296 326 383 393 417 447 530 542 552 627 662 695 750 805 831 1103 1570 1593 1593 1599 3658 3691 3697 3715 3741 3767 3773 3798 3815", "B3LYP-D4_atoms_Å": "V 0.000 0.000 0.000; O -1.775 0.819 0.523; O 0.244 1.646 -1.185; O -1.141 -0.614 -1.833; O -0.477 -1.533 0.671; O 1.534 -0.807 -1.031; O 0.862 0.626 1.133; H 0.526 2.492 -0.793; H -2.582 0.300 0.349; H -1.954 1.738 0.252; H -0.675 -0.636 -2.686; H -1.058 -2.103 0.126; H 1.346 -1.547 -1.638; H 2.134 -0.195 -1.495; H -0.345 1.836 -1.936; H -1.988 -0.169 -2.003", "its_clusters_with_outer_waters": [{"hydrogen_bonds_given_to_the_outer_waters": 9, "hydrogen_bonds_taken_from_them": 1, "ωB97M-V_charge_on_them_e": 0.82, "B3LYP-D4_bonds_to_the_centre_Å": {"O": [1.569], "OH": [1.745], "H₂O": [1.976, 1.995, 2.003, 2.341]}, "ωB97M-V_chemical_potential_less_that_with_no_outer_waters_kJ_per_mol": -79.3}, {"hydrogen_bonds_given_to_the_outer_waters": 9, "hydrogen_bonds_taken_from_them": 0, "ωB97M-V_charge_on_them_e": 0.88, "B3LYP-D4_bonds_to_the_centre_Å": {"O": [1.574], "OH": [1.736], "H₂O": [1.996, 2.002, 2.004, 2.257]}, "ωB97M-V_chemical_potential_less_that_with_no_outer_waters_kJ_per_mol": -77.2}, {"hydrogen_bonds_given_to_the_outer_waters": 9, "hydrogen_bonds_taken_from_them": 1, "ωB97M-V_charge_on_them_e": 0.82, "B3LYP-D4_bonds_to_the_centre_Å": {"O": [1.578], "OH": [1.726], "H₂O": [1.982, 2.0, 2.057, 2.249]}, "ωB97M-V_chemical_potential_less_that_with_no_outer_waters_kJ_per_mol": -75.1}], "the_first_cluster's_B3LYP-D4_atoms_Å": "V 0.000 0.000 0.000; O -1.926 0.326 0.405; O -0.201 1.434 -1.384; O -0.973 -1.144 -1.796; O -0.030 -1.532 0.835; O 1.675 -0.509 -0.918; O 0.591 0.982 1.071; H 0.095 2.371 -1.131; H -2.524 -0.485 0.346; H -2.386 1.054 -0.115; H -0.448 -1.239 -2.623; H -0.286 -2.383 0.364; H 1.759 -1.445 -1.294; H 2.168 0.136 -1.511; H 0.006 1.277 -2.347; H -1.865 -0.821 -2.072; O 0.565 3.803 -0.683; H 0.296 4.477 -1.326; H 1.556 3.759 -0.745; O 0.630 -1.642 -4.016; H 1.185 -2.200 -3.421; H 0.235 -2.241 -4.667; O -3.296 2.060 -1.024; H -4.074 2.441 -0.541; H -2.797 2.810 -1.383; O 0.607 1.073 -3.894; H 0.225 1.541 -4.651; H 0.592 0.109 -4.109; O 4.138 -4.292 -1.527; H 4.600 -4.518 -2.350; H 4.793 -3.800 -1.007; O 2.922 1.187 -2.495; H 2.207 1.283 -3.170; H 3.687 0.818 -2.963; O -0.632 -3.588 -0.709; H -1.039 -2.897 -1.282; H -1.314 -4.254 -0.533; O 3.229 3.385 -0.859; H 3.752 4.075 -1.294; H 3.211 2.631 -1.495; O -3.577 -1.687 0.060; H -3.081 -2.519 -0.010; H -3.744 -1.413 -0.869; O -3.516 -0.329 -2.356; H -3.555 0.603 -2.037; H -3.920 -0.341 -3.236; O 1.827 -2.908 -1.916; H 1.108 -3.421 -1.495; H 2.669 -3.412 -1.777; O -5.456 2.933 0.354; H -5.228 3.339 1.206; H -6.002 3.599 -0.094"}, {"species": "[VO(OH)(H₂O)₄]⁺", "spin": "doublet", "spins_tried": ["doublet"], "ωB97M-V_⟨S²⟩": 0.764, "coordination_number": 6, "shape": "distorted octahedral", "opposite_each_other": ["H₂O and H₂O", "H₂O and O", "H₂O and OH"], "bonds_to_the_centre": [{"donor": "O", "B3LYP-D4_lengths_Å": [1.595], "ωB97M-V_bond_orders": [2.03]}, {"donor": "OH", "B3LYP-D4_lengths_Å": [1.867], "ωB97M-V_bond_orders": [0.71]}, {"donor": "H₂O", "B3LYP-D4_lengths_Å": [2.069, 2.071, 2.141, 2.345], "ωB97M-V_bond_orders": [0.32, 0.32, 0.26, 0.14]}], "ωB97M-V_charges_e": {"V": 1.43, "H₂O, on average": 0.16, "OH": -0.52, "O": -0.56}, "ωB97M-V_spin_on_the_centre": 1.12, "most_positive_proton": {"on": "O", "ωB97M-V_charge_e": 0.444, "B3LYP-D4_bond_length_Å": 0.972}, "ωB97M-V_levels_eV": {"highest filled": -9.969, "lowest empty": 0.413}, "ωB97M-V_dipole_D": 13.17, "ωB97M-V_SMD_solvation_energy_kJ_per_mol": -404.9, "B3LYP-D4_zero_point_energy_kJ_per_mol": 304.3, "symmetry_number": 1, "searched": {"relaxations by the learned potential": 396, "constitutions ranked by DFT": 20, "forms that DFT began to relax": 12}, "other_forms": [{"form": "[VO(OH)(H₂O)₃]⁺", "spin": "doublet", "shape": "trigonal bipyramidal", "donors": {"OH": 1, "H₂O": 3, "O": 1}, "free_energy_above_it_with_no_outer_waters_kJ_per_mol": {"ωB97M-V": -0.2, "PBE0-D3(BJ)": -4.4, "r²SCAN-D4": 0.8, "LC-ωPBE-D3(BJ)": -4.4}}], "B3LYP-D4_harmonic_wavenumbers_cm⁻¹": "44 112 126 141 147 159 170 182 193 205 209 241 244 279 308 341 373 388 401 435 446 455 535 584 625 670 692 822 1011 1551 1581 1586 1596 3732 3735 3743 3756 3783 3806 3810 3822 3830", "B3LYP-D4_atoms_Å": "V 0.000 0.000 0.000; O 1.085 -1.622 -0.694; O -1.191 1.201 1.192; O 1.680 0.479 1.237; O -0.102 -1.381 1.892; O -1.513 -0.888 -0.638; O 0.427 1.083 -1.089; H 1.872 -1.896 -0.193; H 0.585 -2.431 -0.896; H -2.067 0.860 1.439; H -0.793 1.557 2.005; H 1.934 1.414 1.292; H 1.634 0.145 2.149; H -0.254 -2.313 1.667; H -0.823 -1.148 2.499; H -2.357 -0.414 -0.577", "its_clusters_with_outer_waters": [{"hydrogen_bonds_given_to_the_outer_waters": 8, "hydrogen_bonds_taken_from_them": 4, "ωB97M-V_charge_on_them_e": 0.36, "B3LYP-D4_bonds_to_the_centre_Å": {"O": [1.59], "OH": [1.968], "H₂O": [2.031, 2.066, 2.082, 2.333]}, "ωB97M-V_chemical_potential_less_that_with_no_outer_waters_kJ_per_mol": -33.2}, {"hydrogen_bonds_given_to_the_outer_waters": 9, "hydrogen_bonds_taken_from_them": 3, "ωB97M-V_charge_on_them_e": 0.33, "B3LYP-D4_bonds_to_the_centre_Å": {"O": [1.591], "OH": [1.944], "H₂O": [2.056, 2.061, 2.093, 2.336]}, "ωB97M-V_chemical_potential_less_that_with_no_outer_waters_kJ_per_mol": -20.9}, {"hydrogen_bonds_given_to_the_outer_waters": 8, "hydrogen_bonds_taken_from_them": 4, "ωB97M-V_charge_on_them_e": 0.36, "B3LYP-D4_bonds_to_the_centre_Å": {"O": [1.601], "OH": [1.948], "H₂O": [2.049, 2.069, 2.118, 2.219]}, "ωB97M-V_chemical_potential_less_that_with_no_outer_waters_kJ_per_mol": -30.6}], "the_first_cluster's_B3LYP-D4_atoms_Å": "V 0.000 0.000 0.000; O 1.504 -1.316 -0.522; O -1.372 1.066 1.052; O 1.401 1.221 0.938; O 0.250 -1.183 1.995; O -1.325 -1.407 -0.371; O -0.015 0.831 -1.356; H 2.332 -1.351 0.053; H 1.188 -2.242 -0.663; H -2.343 0.846 0.981; H -1.186 1.248 2.016; H 2.093 1.643 0.348; H 1.873 0.880 1.734; H 0.482 -2.139 1.893; H -0.509 -1.173 2.623; H -1.913 -1.150 -1.097; O -3.978 0.475 0.916; H -3.897 -0.478 1.162; H -4.467 0.888 1.644; O -1.909 -1.235 3.722; H -2.464 -1.622 2.997; H -1.831 -1.918 4.404; O -1.053 1.397 3.681; H -0.117 1.402 3.935; H -1.365 0.485 3.874; O -3.126 -2.052 1.462; H -2.412 -1.894 0.771; H -3.524 -2.912 1.264; O 0.058 -3.593 -0.784; H -0.108 -4.091 -1.598; H -0.625 -2.860 -0.727; O 2.766 -0.680 -2.963; H 2.224 -0.929 -2.183; H 2.919 -1.512 -3.437; O 3.283 2.331 -0.549; H 3.865 1.569 -0.813; H 2.933 2.684 -1.382; O 3.713 -1.402 0.919; H 3.476 -0.946 1.755; H 3.809 -2.359 1.157; O 2.498 -0.106 3.043; H 2.579 0.145 3.975; H 1.644 -0.592 2.942; O 4.755 0.128 -1.176; H 4.172 -0.189 -1.904; H 4.507 -0.442 -0.415; O 0.919 -3.843 1.742; H 0.564 -3.972 0.828; H 0.420 -4.447 2.312; O 3.654 -4.057 1.511; H 4.053 -4.312 2.357; H 2.679 -4.077 1.667"}], "run_times": ["a search by a learned potential (OrbMol-v2, with a cheap continuum), with single points by B3LYP-D4 in C-PCM water in PySCF, 3 runs (3 to 19 atoms): 18 to 159 s each on 8 vCPUs (AMD EPYC, Intel Xeon).", "relaxation of the likeliest forms by B3LYP-D4 in C-PCM water, in PySCF, 4 runs (16 atoms): 83 to 553 s each on 8 vCPUs (AMD EPYC, Intel Xeon).", "a search by a learned potential (OrbMol-v2, with a cheap continuum), with single points and forces by B3LYP-D4 in C-PCM water in PySCF, 3 runs (16 to 19 atoms): 160 to 237 s each on 8 vCPUs (AMD EPYC, Intel Xeon).", "relaxation of the likeliest forms by B3LYP-D4 in C-PCM water, in PySCF (3 atoms): 17 s on 4 vCPUs (AMD EPYC).", "vibrations by B3LYP-D4 in C-PCM water, in PySCF, 2 runs (2 to 3 atoms): 5 to 7 s each on 4 vCPUs (AMD EPYC).", "def2-TZVPD single points in PySCF, in four functionals in SMD water, and in ωB97M-V also in C-PCM and a vacuum, 11 runs (2 to 16 atoms): 5 to 480 s each on 4 vCPUs (AMD EPYC, Intel Xeon).", "vibrations by B3LYP-D4 in C-PCM water, in PySCF, 4 runs (13 to 16 atoms): 162 to 249 s each on 16 vCPUs (AMD EPYC).", "a search for forms with more bound waters by a learned potential (OrbMol-v2, with a cheap continuum), with single points by B3LYP-D4 in C-PCM water in PySCF (19 atoms): 67 s on 8 vCPUs (AMD EPYC).", "a search of outer waters by a learned potential (OrbMol-v2, with a cheap continuum), 6 runs (52 atoms): 564 to 1,132 s each on 32 vCPUs (AMD EPYC, Intel Xeon).", "relaxation with outer waters by B3LYP-D4 in C-PCM water, in PySCF, 9 runs (52 atoms): 712 to 1,266 s each on 16 vCPUs (AMD EPYC, Intel Xeon).", "a search of outer waters by a learned potential (OrbMol-v2, with a cheap continuum), with a closed-shell stand-in for the centre, 3 runs (52 atoms): 1,056 to 1,604 s each on 32 vCPUs (AMD EPYC, Intel Xeon).", "vibrations with outer waters by B3LYP-D4 in C-PCM water, in PySCF, 15 runs (52 atoms): 1,396 to 2,311 s each on 32 vCPUs (AMD EPYC, Intel Xeon).", "def2-TZVPD single points in PySCF, in three functionals in SMD water, 6 runs (52 atoms): 1,165 to 1,887 s each on 16 vCPUs (AMD EPYC, Intel Xeon).", "relaxation by B3LYP-D4 in C-PCM water, in PySCF (2 atoms): 17 s on 4 vCPUs (AMD EPYC)."]}